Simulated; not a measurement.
{"formula": "InS", "space_group": "R3m", "property": "electric field gradients and quadrupole couplings", "method": {"name": "r²SCAN", "program": "dft", "known_error": "In our tests on 74 crystals, 83 quadrupole couplings of various elements lay typically 10% from the measured ones, and within 25% four times in five, though small ones can be far off."}, "notes": ["The gradients are for atoms at rest. Vzz is the tensor's principal value of largest size. A coupling is the size of eQVzz/h, for the isotope's tabulated quadrupole moment Q (Stone, IAEA, INDC(NDS)-0833, 2021). A site's number counts its element's sites in the structure's order.", "Spin–orbit coupling is left out, which can move the gradients at and beside In. In our tests it moved some heavy elements' by next to nothing, and Bi's in Bi₂Se₃ by over half."], "caution": "The crystal's structure or ground state is in some doubt; see the notes after the results.", "structure": {"cell": {"a": 3.824, "c": 22.914}, "sites": [["In", "3a", 0, 0, 0], ["In", "3a", 0, 0, 0.1778], ["S", "3a", 0, 0, 0.3916], ["S", "3a", 0, 0, 0.5964]], "relaxed_in": "r²SCAN", "starting_structure": "a calculated one from the Alexandria database"}, "values": {"sites": {"In1": {"Vzz_1e21_V_per_m2": 3.52, "asymmetry": 0.0, "Vzz_axis": "along c", "isotope": "115In", "quadrupole_coupling_size_MHz": 65.8, "highest_NQR_line_MHz": 11.0}, "In2": {"Vzz_1e21_V_per_m2": -3.94, "asymmetry": 0.0, "Vzz_axis": "along c", "isotope": "115In", "quadrupole_coupling_size_MHz": 73.6, "highest_NQR_line_MHz": 12.3}, "S1": {"Vzz_1e21_V_per_m2": -2.36, "asymmetry": 0.0, "isotope": "33S", "quadrupole_coupling_size_MHz": 3.96, "highest_NQR_line_MHz": 1.98}, "S2": {"Vzz_1e21_V_per_m2": 0.179, "asymmetry": 0.0, "isotope": "33S", "quadrupole_coupling_size_MHz": 0.301, "highest_NQR_line_MHz": 0.151}}}, "ground_state": {"method": "r²SCAN", "program": "dft", "energy_above_hull_meV_per_atom": 98, "magnetic_order": "none"}, "notes_on_the_results": {"notes": ["By Löwdin's projections, In1's p orbital along the axis of Vzz holds 0.51 electrons, and the two across it 0.51 each on average; In2's p orbital along the axis of Vzz holds 0.37 electrons, and the two across it 0.33 each on average. These counts move charge from anions to cations, so they compare only between sites with like neighbours, and to about 0.03 electron. In our tests an imbalance of under 0.2 electron followed the gradient poorly.", "The remaining notes are on the crystal's structure and ground state.", "The crystal lies 98 meV per atom above another structure of this formula, one built by analogy with a form of InSe, in space group P6_3/mmc.", "Another structure of this formula, a measured one (COD 1540925) in space group Pnnm, lies 94 meV per atom below the crystal.", "At its size, the gap in r²SCAN is typically 20 to 40% too narrow, by our tests, and can be under half the real one."]}, "run_times": {"this_property": ["r²SCAN single point with electric field gradients (4 atoms, 400 k-points): 5 s on 4 vCPUs (AMD EPYC).", "r²SCAN single point (4 atoms, 400 k-points): 6 s on 4 vCPUs (AMD EPYC).", "Together these used 44 vCPU-seconds."]}}